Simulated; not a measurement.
{"formula": "ScMoO4F", "space_group": "C2/m", "property": "electric field gradients and quadrupole couplings", "method": {"name": "r²SCAN", "program": "dft", "known_error": "In our tests on 74 crystals, 83 quadrupole couplings of various elements lay typically 10% from the measured ones, and within 25% four times in five, though small ones can be far off."}, "notes": ["The gradients are for atoms at rest. Vzz is the tensor's principal value of largest size. A coupling is the size of eQVzz/h, for the isotope's tabulated quadrupole moment Q (Stone, IAEA, INDC(NDS)-0833, 2021). A site's number counts its element's sites in the structure's order.", "The remaining notes are on the crystal's structure and ground state.", "In a wide-gap oxide of Ti, V, Nb, Ta, Mo or W, the gap in r²SCAN is typically 0 to 15% below the measured edge of absorption, by our tests."], "caution": "Some of these results are doubtful; see the notes after them.", "structure": {"cell": {"a": 9.131, "b": 7.046, "c": 8.259, "beta": 118.76}, "sites": [["Sc", "4i", 0.178, 0, 0.1868], ["Mo", "4i", 0.3645, 0, 0.7054], ["O", "4i", 0.2321, 0, 0.464], ["O", "4i", 0.4257, 0, 0.2482], ["O", "8j", 0.1734, 0.296, 0.1975], ["F", "4i", 0.0756, 0, 0.9075]], "relaxed_in": "r²SCAN", "starting_structure": "a calculated one from the Open Quantum Materials Database"}, "values": {"sites": {"Sc": {"Vzz_1e21_V_per_m2": 1.08, "asymmetry": 0.89, "Vzz_axis": "at 49° to its shortest bond (to F)", "isotope": "45Sc", "quadrupole_coupling_size_MHz": 5.74, "highest_NQR_line_MHz": 1.13}, "Mo": {"Vzz_1e21_V_per_m2": -1.28, "asymmetry": 0.51, "isotope": "95Mo", "quadrupole_coupling_size_MHz": 0.682, "highest_NQR_line_MHz": 0.196}, "O1": {"Vzz_1e21_V_per_m2": 2.6, "asymmetry": 0.19, "isotope": "17O", "quadrupole_coupling_size_MHz": 1.61, "highest_NQR_line_MHz": 0.479}, "O2": {"Vzz_1e21_V_per_m2": 2.62, "asymmetry": 0.29, "isotope": "17O", "quadrupole_coupling_size_MHz": 1.62, "highest_NQR_line_MHz": 0.479}, "O3": {"Vzz_1e21_V_per_m2": 2.73, "asymmetry": 0.04, "isotope": "17O", "quadrupole_coupling_size_MHz": 1.69, "highest_NQR_line_MHz": 0.507}, "F": {"Vzz_1e21_V_per_m2": 3.2, "asymmetry": 0.71}}}, "ground_state": {"method": "r²SCAN", "program": "dft", "energy_above_hull_meV_per_atom": 19, "magnetic_order": "none"}, "notes_on_the_results": {"notes": ["Where the asymmetry is near 1, Vzz's sign and axis say little.", "The remaining notes are on the crystal's structure and ground state.", "The crystal's relaxation moved far from the starting structure."]}, "run_times": {"this_property": ["r²SCAN single point with electric field gradients (14 atoms, 189 k-points): 8 s on 16 vCPUs (AMD EPYC)."]}}